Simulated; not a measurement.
{"formula": "Sr4Ta3O10", "space_group": "I4/mmm", "property": "electric field gradients and quadrupole couplings", "method": {"name": "r²SCAN", "program": "dft", "known_error": "In our tests on 74 crystals, 83 quadrupole couplings of various elements lay typically 10% from the measured ones, and within 25% four times in five, though small ones can be far off."}, "notes": ["The gradients are for atoms at rest. Vzz is the tensor's principal value of largest size. A coupling is the size of eQVzz/h, for the isotope's tabulated quadrupole moment Q (Stone, IAEA, INDC(NDS)-0833, 2021). A site's number counts its element's sites in the structure's order.", "Spin–orbit coupling is left out, which can move the gradients at and beside Ta. In our tests it moved some heavy elements' by next to nothing, and Bi's in Bi₂Se₃ by over half."], "caution": "Some of these results are doubtful; see the notes after them.", "values": {"sites": {"Sr1": {"Vzz_1e21_V_per_m2": -6.52, "asymmetry": 0.0, "isotope": "87Sr", "quadrupole_coupling_size_MHz": 48.1, "highest_NQR_line_MHz": 8.02}, "Sr2": {"Vzz_1e21_V_per_m2": 0.32, "asymmetry": 0.0, "isotope": "87Sr", "quadrupole_coupling_size_MHz": 2.35, "highest_NQR_line_MHz": 0.391}, "Ta1": {"Vzz_1e21_V_per_m2": 2.45, "asymmetry": 0.0, "isotope": "181Ta", "quadrupole_coupling_size_MHz": 188, "highest_NQR_line_MHz": 40.2}, "Ta2": {"Vzz_1e21_V_per_m2": null}, "O1": {"Vzz_1e21_V_per_m2": 0.03}, "O2": {"Vzz_1e21_V_per_m2": -0.14, "asymmetry": 0.0, "Vzz_axis": "along c (towards a neighbouring Ta)", "isotope": "17O", "quadrupole_coupling_size_MHz": 0.09, "highest_NQR_line_MHz": 0.027}, "O3": {"Vzz_1e21_V_per_m2": -1.32, "asymmetry": 0.0, "Vzz_axis": "along c (towards a neighbouring Ta)", "isotope": "17O", "quadrupole_coupling_size_MHz": 0.818, "highest_NQR_line_MHz": 0.245}, "O4": {"Vzz_1e21_V_per_m2": 0.53, "asymmetry": 0.63, "Vzz_axis": "at right angles to c (towards a neighbouring Ta)", "isotope": "17O", "quadrupole_coupling_size_MHz": 0.328, "highest_NQR_line_MHz": 0.092}}}, "structure": {"cell": {"a": 4.032, "c": 28.662}, "sites": [["Sr", "4e", 0, 0, 0.2964], ["Sr", "4e", 0, 0, 0.4313], ["Ta", "2a", 0, 0, 0], ["Ta", "4e", 0, 0, 0.1407], ["O", "4c", 0, 0.5, 0], ["O", "4e", 0, 0, 0.0708], ["O", "4e", 0, 0, 0.2118], ["O", "8g", 0, 0.5, 0.1403]], "relaxed_in": "r²SCAN", "starting_structure": "a calculated one from the Open Quantum Materials Database"}, "ground_state": {"method": "r²SCAN", "program": "dft", "energy_above_hull_meV_per_atom": 77, "magnetic_order": "none"}, "notes_on_the_results": {"notes": ["In 10²¹ V/m², Vzz comes out as −0.16 (asymmetry 0.00) at Ta2. That isn't given as a value, since it changes much with the k-points.", "At O1, a coarser mesh of k-points changes the gradient by 108%.", "By Löwdin's projections, O2's p orbital along the axis of Vzz holds 1.64 electrons, and the two across it 1.67 each on average; O3's p orbital along the axis of Vzz holds 1.67 electrons, and the two across it 1.67 each on average; O4's p orbital along the axis of Vzz holds 1.63 electrons, and the two across it 1.67 each on average. These counts move charge from anions to cations, so they compare only between sites with like neighbours, and to about 0.03 electron. In our tests an imbalance of under 0.2 electron followed the gradient poorly.", "At Sr1, Sr2 and Ta1, a coarser mesh of k-points may change the gradient by up to a quarter, or by 0.04 × 10²¹ V/m² where it is small.", "At O1 the asymmetry comes out as 0.89, with Vzz at right angles to c, and 17O's coupling and highest NQR line as 0.02 and 0.005 MHz. Only Vzz is given as a value, and it shows only that the gradient is near zero, since in a metal so small a one may be mostly the k-mesh's noise.", "Where the asymmetry is near 1, Vzz's sign and axis say little."]}, "run_times": {"this_property": ["r²SCAN single point with electric field gradients (17 atoms, 1,024 k-points): 14 s on 16 vCPUs (AMD EPYC).", "r²SCAN single point with electric field gradients (17 atoms, 400 k-points): 18 s on 4 vCPUs (AMD EPYC).", "r²SCAN single point (17 atoms, 400 k-points): 39 s on 4 vCPUs (AMD EPYC).", "Together these used 7.5 vCPU-minutes."]}}